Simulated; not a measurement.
{"material": "Ni(001) on PbF₂(110) (fluorite structure)", "family": "metal films on oxides and halides", "design": {"metal": "Ni(001)", "substrate": "PbF2(110)"}, "interface": "Ni(001) on PbF₂(110) (fluorite structure)", "metal_structure": "fcc", "model": "A clean film on a clean face, at 0 K. It is strained to a common cell with at least six of its atoms to a layer, and never to a smaller one or a multiple of that, even where the two lattices match, so it usually meets the face at many different sites. The work of adhesion is the work to part them, or twice the metal's surface energy if that is less. The contact angle follows from it by the Young–Dupré equation.", "method": "r²SCAN+rVV10 with PAW at 450 eV, in the DFT code. The learned potential PET-MAD searched for the face's reconstruction and the film's placing, and DFT relaxed the lowest that it found, with the ceramic's lower half held and the film's outer layers rigid. There is no dipole correction. Each material's crystal and surface energy, and an insulator's band edges, were calculated once beforehand, and aren't among this design's timed runs.", "check_against_measurements": {"summary": "The work of adhesion was compared with published wetting, mostly read at second hand (Harding 1970, Ogino 1973, Li 1992, Gladkikh 2015, and others). Nearly all is of liquid drops, whose works were divided by 0.78, the median ratio of the liquids' measured tensions to the calculated surface energies. On 46 pairs, changes were 0.73 J/m² off, against 0.84 for predicting none, but changes of substrate alone were no better than predicting none, and Fe, Co and Ni on silica came out about 1 J/m² too low. So the least change is supported only for a change of metal. A single contact angle, fitted to all pairs, does better, at 0.60. Pairs that reacted in the laboratory were left out, though some are allowed here, such as Ti on MgO. The angle was not scored, and the height and the barrier are unchecked. Three pairs that were found later, on Y₂O₃ and BaTiO₃, were missed by 0.4 to 0.6 J/m², and leave those figures nearly as they are. Only 16 of the listed crystals were compared, so the rest are unchecked, as are films of Sb, Bi and compounds.", "properties": {"work of adhesion": {"bar": "missed, with an error in a change of 0.73 J/m² where at most 0.45 was allowed, and 73% of signs right where 80% were needed", "least_change_taken_as_resolved": "0.8 J/m²"}}, "failed": {"a work of adhesion's change between two substrates": "an error in a change of 0.68 J/m², against a bar of 0.45 and 0.60 for predicting no change"}}, "warnings": ["The pair was screened for reactions by a potential with no spin, which can miss this metal's.", "There is no spin–orbit coupling, which weakens the bonds of metallic bismuth, and lowers the conduction edge of a compound of lead or bismuth."], "work_of_adhesion_J_per_m2": 0.9, "work_to_part_J_per_m2": 0.9, "work_to_part_before_sides_relax_J_per_m2": 1.42, "work_to_part_by_PET_MAD_J_per_m2": 0.6, "given_back_as_sides_relax_J_per_m2": {"film": 0.1, "ceramic": 0.42}, "contact_angle_degrees": 134, "metal_surface_energy_J_per_m2": 2.91, "ceramic_surface_energy_mean_of_both_faces_J_per_m2": 0.43, "first_layer_above_highest_ceramic_atom_angstrom": 2.07, "first_layer_to_nearest_ceramic_atom": {"Ni–F": {"least_angstrom": 1.94, "mean_angstrom": 2.68, "film_atoms": 12, "film_atoms_near_the_least": 5, "near_means_within_angstrom": 0.35}, "Ni–Pb": {"least_angstrom": 2.6, "mean_angstrom": 3.13, "film_atoms": 12, "film_atoms_near_the_least": 5, "near_means_within_angstrom": 0.35}}, "in_the_top_angstrom_of_a_cell_of_the_bare_face": "1 Pb and 2 F", "area_angstrom2": 73.6, "film_principal_strains": [0.0407, -0.0189], "angle_as_laid_between_film_shortest_in_plane_bond_and_face_shortest_repeat_degrees": 11.4, "k_mesh": [4, 3, 1], "electron_barrier_with_HSE06_edges_eV": 2.39, "ceramic_HSE06_gap_on_its_mesh_eV": 5.75, "barrier_range_over_the_middle_atoms_eV": 0.73, "barrier_definition": "The bulk's HSE06 conduction edge, lined up on the electrostatic potential at the slab's middle atoms, less the slab's r²SCAN+rVV10 Fermi level. The range is the span of those atoms' line-ups. That span is between single sites of a thin, relaxed slab, and isn't the mean's error. In 173 test designs the innermost atoms alone moved the mean by at most about 0.25 eV.", "bulk_HSE06_and_r2SCAN_edges_seconds_on_16_CPUs": 18, "crystals": ["PbF₂ is indexed in Fm-3m, with a = 5.891 Å, as DFT relaxed it. It started from the Crystallography Open Database's entry 9014557, which PET-MAD relaxed first."], "structure_relaxed_by_PET_MAD": {"cell_angstrom": [[4.165, 5.891, 0.0], [-8.331, 5.891, 0.0], [0.0, 0.0, 24.522]], "elements": ["F", "F", "F", "Pb", "Pb", "Pb", "F", "F", "F", "F", "F", "F", "Pb", "Pb", "Pb", "F", "F", "F", "F", "F", "F", "Pb", "Pb", "Pb", "F", "F", "F", "F", "F", "F", "Pb", "Pb", "Pb", "F", "F", "F", "Ni", "Ni", "Ni", "Ni", "Ni", "Ni", "Ni", "Ni", "Ni", "Ni", "Ni", "Ni", "Ni", "Ni", "Ni", "Ni", "Ni", "Ni", "Ni", "Ni", "Ni", "Ni", "Ni", "Ni", "Ni", "Ni", "Ni", "Ni", "Ni", "Ni", "Ni", "Ni", "Ni", "Ni", "Ni", "Ni", "Ni", "Ni", "Ni", "Ni", "Ni", "Ni", "Ni", "Ni", "Ni", "Ni", "Ni", "Ni"], "positions_angstrom": [[-2.083, 7.258, 5.55], [-6.249, 7.258, 5.55], [2.082, 7.258, 5.55], [-4.159, 5.89, 5.5], [-8.324, 5.89, 5.5], [0.007, 5.89, 5.5], [-6.249, 4.522, 5.549], [2.082, 4.522, 5.549], [-2.083, 4.522, 5.549], [-4.165, 10.309, 7.384], [0.0, 4.418, 7.384], [-4.165, 4.418, 7.384], [-2.083, 8.836, 7.384], [2.083, 2.945, 7.384], [-2.083, 2.945, 7.384], [-4.165, 7.363, 7.384], [0.0, 1.473, 7.384], [0.0, 7.363, 7.384], [-1.892, 7.276, 9.573], [-6.381, 7.349, 9.647], [-2.143, 1.399, 9.682], [-4.185, 6.047, 9.605], [0.021, -0.017, 9.645], [-0.059, 5.802, 9.7], [-6.238, 4.514, 9.51], [2.145, 4.386, 9.738], [-2.165, 4.412, 9.764], [-3.767, 10.676, 11.865], [-0.097, 4.216, 11.795], [-4.985, 5.505, 11.888], [-2.013, 8.98, 11.551], [-6.141, 8.836, 11.6], [-2.141, 2.809, 11.638], [-4.061, 8.275, 10.596], [-0.03, 1.57, 11.784], [-0.146, 6.957, 11.865], [-0.44, 6.649, 13.782], [1.596, 9.555, 14.02], [-0.801, 9.055, 14.004], [-3.221, 8.508, 13.984], [1.31, 12.0, 13.948], [-1.104, 11.513, 13.785], [-3.619, 10.942, 13.792], [-6.025, 10.518, 13.97], [-1.46, 13.951, 13.997], [-3.938, 13.414, 13.786], [1.984, 7.071, 13.99], [4.047, 10.066, 13.785], [0.903, 5.609, 15.573], [3.052, 8.543, 15.572], [0.591, 8.05, 15.615], [-1.814, 7.545, 15.595], [2.702, 11.01, 15.569], [0.21, 10.543, 15.603], [-2.216, 10.06, 15.574], [-4.622, 9.537, 15.606], [-0.11, 12.946, 15.605], [-2.546, 12.457, 15.529], [-4.932, 11.974, 15.576], [-2.93, 14.929, 15.561], [-0.456, 6.585, 17.289], [1.626, 9.53, 17.289], [-0.803, 9.039, 17.289], [-3.233, 8.548, 17.289], [1.279, 11.984, 17.289], [-1.15, 11.494, 17.289], [-3.58, 11.003, 17.289], [-6.01, 10.512, 17.289], [-1.498, 13.948, 17.289], [-3.927, 13.457, 17.289], [1.974, 7.076, 17.289], [4.056, 10.021, 17.289], [0.932, 5.603, 19.022], [3.015, 8.548, 19.022], [0.585, 8.057, 19.022], [-1.845, 7.566, 19.022], [2.668, 11.002, 19.022], [0.238, 10.512, 19.022], [-2.192, 10.021, 19.022], [-4.622, 9.53, 19.022], [-0.109, 12.966, 19.022], [-2.539, 12.475, 19.022], [-4.969, 11.984, 19.022], [-2.886, 14.93, 19.022]]}, "structure_relaxed_by_DFT": {"cell_angstrom": [[4.165, 5.891, 0.0], [-8.331, 5.891, 0.0], [0.0, 0.0, 24.522]], "elements": ["F", "F", "F", "Pb", "Pb", "Pb", "F", "F", "F", "F", "F", "F", "Pb", "Pb", "Pb", "F", "F", "F", "F", "F", "F", "Pb", "Pb", "Pb", "F", "F", "F", "F", "F", "F", "Pb", "Pb", "Pb", "F", "F", "F", "Ni", "Ni", "Ni", "Ni", "Ni", "Ni", "Ni", "Ni", "Ni", "Ni", "Ni", "Ni", "Ni", "Ni", "Ni", "Ni", "Ni", "Ni", "Ni", "Ni", "Ni", "Ni", "Ni", "Ni", "Ni", "Ni", "Ni", "Ni", "Ni", "Ni", "Ni", "Ni", "Ni", "Ni", "Ni", "Ni", "Ni", "Ni", "Ni", "Ni", "Ni", "Ni", "Ni", "Ni", "Ni", "Ni", "Ni", "Ni"], "positions_angstrom": [[-2.083, 7.258, 5.55], [-6.249, 7.258, 5.55], [2.082, 7.258, 5.55], [-4.159, 5.89, 5.5], [-8.324, 5.89, 5.5], [0.007, 5.89, 5.5], [-6.249, 4.522, 5.549], [2.082, 4.522, 5.549], [-2.083, 4.522, 5.549], [-4.165, 10.309, 7.384], [0.0, 4.418, 7.384], [-4.165, 4.418, 7.384], [-2.083, 8.836, 7.384], [2.083, 2.945, 7.384], [-2.083, 2.945, 7.384], [-4.165, 7.363, 7.384], [0.0, 1.473, 7.384], [0.0, 7.363, 7.384], [-1.877, 7.266, 9.544], [-6.35, 7.33, 9.588], [-2.126, 1.386, 9.632], [-4.166, 6.049, 9.577], [0.037, -0.034, 9.626], [-0.042, 5.8, 9.682], [-6.235, 4.531, 9.444], [2.145, 4.37, 9.695], [-2.141, 4.41, 9.731], [-3.783, 10.649, 11.827], [-0.066, 4.211, 11.763], [-5.093, 5.588, 11.826], [-1.989, 8.997, 11.495], [-6.105, 8.804, 11.537], [-2.105, 2.798, 11.599], [-4.033, 8.313, 10.494], [0.027, 1.572, 11.745], [-0.131, 6.997, 11.82], [-0.447, 6.657, 13.752], [1.593, 9.533, 14.01], [-0.817, 9.069, 14.002], [-3.207, 8.498, 13.974], [1.311, 11.98, 13.939], [-1.116, 11.532, 13.757], [-3.61, 10.934, 13.777], [-6.024, 10.521, 13.984], [-1.468, 13.978, 13.999], [-3.931, 13.419, 13.774], [1.984, 7.079, 13.99], [4.038, 10.068, 13.767], [0.898, 5.614, 15.566], [3.05, 8.546, 15.569], [0.585, 8.054, 15.609], [-1.816, 7.544, 15.59], [2.699, 11.01, 15.564], [0.21, 10.548, 15.59], [-2.215, 10.061, 15.572], [-4.614, 9.538, 15.601], [-0.106, 12.946, 15.592], [-2.545, 12.462, 15.533], [-4.932, 11.978, 15.571], [-2.928, 14.935, 15.561], [-0.456, 6.587, 17.308], [1.626, 9.532, 17.308], [-0.804, 9.041, 17.308], [-3.233, 8.55, 17.308], [1.279, 11.987, 17.308], [-1.151, 11.496, 17.308], [-3.58, 11.005, 17.308], [-6.01, 10.514, 17.308], [-1.498, 13.95, 17.308], [-3.928, 13.459, 17.308], [1.973, 7.078, 17.308], [4.056, 10.023, 17.308], [0.932, 5.605, 19.041], [3.015, 8.55, 19.041], [0.585, 8.059, 19.041], [-1.845, 7.568, 19.041], [2.668, 11.005, 19.041], [0.238, 10.514, 19.041], [-2.192, 10.023, 19.041], [-4.622, 9.532, 19.041], [-0.109, 12.968, 19.041], [-2.539, 12.477, 19.041], [-4.969, 11.986, 19.041], [-2.886, 14.932, 19.041]]}, "notes_on_the_results": {"warnings": ["The ceramic's top, from which the height is taken, is at its highest F, and 0.26 Å above the bare face's. Of the atoms in its outer 1 Å, 5 of 6 F have risen by 0.23 to 0.31 Å and 1 of 6 F has sunk by 1.01 Å. The rest have kept their heights within 0.1 Å."]}, "run_times": ["search of a film's placings with PET-MAD (84 atoms): 84 s on 16 vCPUs (AMD EPYC).", "r²SCAN+rVV10 relaxation of a slab, 5 runs (36 to 84 atoms): 59 to 853 s each on 16 vCPUs (AMD EPYC, Intel Xeon).", "r²SCAN+rVV10 levels of a slab (84 atoms): 189 s on 16 vCPUs (AMD EPYC)."]}